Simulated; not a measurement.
{"formula": "La2SiO4(CN2)", "space_group": "P2_1/c", "property": "Seebeck coefficient against doping and temperature", "of": {"carriers": "holes"}, "method": {"name": "Boltzmann equation at a constant relaxation time, on r²SCAN's bands with spin–orbit coupling", "program": "The DFT code and BoltzTraP2 26.3.1", "known_error": "In our only tests with gaps over 1 eV in r²SCAN, on three oxides and TiCoSb, whose gaps reach 2.2 eV, it fell short of all 14 measured coefficients, typically by a third. Our checks add no k-points between the lines that a note describes, so a value can occasionally be off by several times what they show, above all where many bands cross near an edge, as in a supercell."}, "notes": ["Each mass is that of one parabolic band with as many holes and the same conductivity or Seebeck coefficient.", "The values without an axis are for grains of all orientations side by side. In so low a symmetry the axes are the conductivity's principal ones, which are found anew at each doping and temperature.", "While one sign of carrier conducts, the coefficient depends on how the relaxation time changes with energy, and not on its length. The second set of values has scattering in proportion to the density of states, which in doped crystals missed measurements by more, nearly always falling short, and sometimes had the wrong sign.", "Doping only moves the Fermi level in the static crystal's bands, which is crude at 10²¹ per cm³. Phonon drag and polarons are left out, and whether the crystal can be so doped or so heated isn't calculated.", "The remaining notes are on the crystal's structure and ground state.", "The gap in r²SCAN is typically 20 to 30% too narrow, by our tests."], "caution": "Some of these results are doubtful; see the notes after them.", "structure": {"cell": {"a": 6.521, "b": 12.83, "c": 6.663, "beta": 105.29}, "sites": [["La", "4e", 0.0296, 0.1455, 0.3288], ["La", "4e", 0.4128, 0.5987, 0.7188], ["Si", "4e", 0.0919, 0.0994, 0.811], ["C", "4e", 0.4736, 0.6524, 0.2337], ["O", "4e", 0.0246, 0.6656, 0.5425], ["O", "4e", 0.1062, 0.5517, 0.8704], ["O", "4e", 0.222, 0.18, 0.7022], ["O", "4e", 0.2536, 0.007, 0.9122], ["N", "4e", 0.3708, 0.7048, 0.3266], ["N", "4e", 0.4261, 0.0982, 0.3593]], "relaxed_in": "r²SCAN", "starting_structure": "a calculated one from the Materials Project"}, "values": {"net_doping_per_cm3": [1e+18, 1e+19, 1e+20, 1e+21], "seebeck_coefficient_microvolt_per_K": {"300 K": [680, 482, 286, 108], "600 K": [760, 562, 364, 174], "900 K": [802, 604, 406, 211]}, "seebeck_coefficient_with_scattering_by_density_of_states_microvolt_per_K": {"300 K": [631, 433, 242, 78], "600 K": [720, 522, 325, 139], "900 K": [768, 570, 372, 181]}, "seebeck_coefficient_by_axis_microvolt_per_K": {"best conducting": {"300 K": [685, 487, 290, 103], "600 K": [756, 558, 360, 169], "900 K": [800, 601, 403, 209]}, "second": {"300 K": [668, 470, 275, 107], "600 K": [751, 553, 356, null], "900 K": [819, 620, 422, 224]}, "third": {"300 K": [674, 477, 284, 133], "600 K": [783, 585, 388, null], "900 K": [792, 594, 396, 200]}}, "conductivity_over_relaxation_time_1e18_per_ohm_m_s": {"300 K": [0.013, 0.13, 1.2, 11], "600 K": [0.01, 0.1, 1.0, 9.3], "900 K": [0.0087, 0.087, 0.87, 8.2]}, "conductivity_over_relaxation_time_by_axis_1e18_per_ohm_m_s": {"best conducting": {"300 K": [0.024, 0.24, 2.3, 21], "600 K": [0.019, 0.19, 1.9, 17], "900 K": [0.016, 0.16, 1.6, 15]}, "second": {"300 K": [0.0079, 0.078, 0.76, 6.1], "600 K": [0.0059, 0.059, 0.58, 5.4], "900 K": [0.0052, 0.052, 0.52, 5.1]}, "third": {"300 K": [0.0061, 0.061, 0.58, 5.0], "600 K": [0.0055, 0.055, 0.54, 5.2], "900 K": [0.0049, 0.049, 0.48, 4.5]}}, "fermi_level_below_the_valence_band_top_eV": {"300 K": [-0.14, -0.08, -0.02, 0.07], "600 K": [-0.34, -0.22, -0.1, 0.04], "900 K": [-0.56, -0.38, -0.2, -0.01]}, "conductivity_mass_in_electron_masses": {"300 K": [2.2, 2.3, 2.3, 2.6], "600 K": [2.8, 2.8, 2.8, 3.0], "900 K": [3.2, 3.2, 3.2, 3.4]}, "seebeck_mass_in_electron_masses": {"300 K": [4.2, 4.2, 4.2, 4.0], "600 K": [3.9, 3.9, 3.9, 3.8], "900 K": [3.6, 3.6, 3.6, 3.5]}, "highest_power_factor_over_relaxation_time_1e10_W_per_m_K2_s": {"300 K": 14, "600 K": 28, "900 K": 36}, "doping_at_that_power_factor_per_cm3": {"300 K": 5e+20, "600 K": 1e+21, "900 K": 1e+21}, "seebeck_coefficient_at_that_power_factor_microvolt_per_K": {"300 K": 163, "600 K": 174, "900 K": 211}, "gap_of_these_bands_eV": 4.28}, "ground_state": {"method": "r²SCAN", "program": "dft", "energy_above_hull_meV_per_atom": 0, "magnetic_order": "none"}, "notes_on_the_results": {"notes": ["The bands have a gap of 4.28 eV, against a gap of 4.31 eV without spin–orbit coupling. r²SCAN puts empty f bands too low and filled ones too high, so these results would be unreliable if the narrow f bands of La lay near a band edge, which this calculation doesn't tell.", "The sums count the calculated bands' states within 1.2 eV of the band edges, with BoltzTraP2's limit on the Fermi function's argument (fd._FD_XMAX) set to 60. For the second set, our script finds the mean squared velocity at each energy in bins of 0.005 meV, on up to eight randomly shifted k-meshes.", "BoltzTraP2 interpolated the bands from 558 k-points that symmetry leaves distinct, and misses further points near the edges by about 1 meV. The crystal's lattice planes lie up to 12.8 Å apart, so each k-point near a band edge was put on a line of 16 across the zone, at right angles to those planes. As a check, the sums were repeated with lines of half as many, and with a Fourier series that is smoother from one line to the next, each time with other random shifts. That changes the given tables of Seebeck coefficients and conductivities by 5% or less, with a coefficient's size taken as at least 86 μV/K and at most 500. Any that it changes by over 5%, or doesn't give, is null, as is an axis's coefficient wherever its conductivity is. So is any mass or power factor that rests on one, or itself changes by over 10%, or whose best doping isn't settled.", "The highest power factor is sought among the dopings of 10¹⁷ to 10²¹ per cm³ that give the coefficient the carriers' own sign, and leave the Fermi level within 0.5 eV of the gap. At 600 and 900 K it is still rising at one of those limits."]}, "run_times": {"this_property": ["r²SCAN+SOC single point with band energies, 2 runs (40 atoms, 18 k-points): 64 s (bands at 32 k-points) and 2.5 min (bands at 118 k-points) on 16 vCPUs (AMD EPYC).", "r²SCAN+SOC single point with band energies, 4 runs (40 atoms, 18 k-points): from 5.1 min to 6.7 min (both of those: bands at 111 k-points) on 16 vCPUs (Intel Xeon), summing to 23 min.", "BoltzTraP2, band interpolation and Boltzmann transport, 3 runs (40 atoms, 49 bands): from 36 s (310 irreducible k-points) to 50 s (558 irreducible k-points) on 4 vCPUs (AMD EPYC), summing to 2.1 min.", "Together these used 7.3 vCPU-hours."]}}